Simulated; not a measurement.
{"formula": "MgCo2", "space_group": "P6_3/mmc", "property": "optical response and colour of a metal", "method": {"name": "r²SCAN", "program": "dft", "known_error": "In our tests on 21 metals, its reflectance near 633 nm missed the measured one by 4 percentage points in the median, but by 19 to 28 in copper, TiN and AuAl₂, and in an earlier test by 38 in VN."}, "notes": ["The spectrum is that of independent particles, without local fields or spin–orbit coupling. The free electrons' damping isn't calculated, but taken as 0.1 eV. The transitions between bands are smeared by 0.1 eV, and their lifetimes, which would smooth peaks and dips, are left out.", "A reflectance is a flat surface's at normal incidence, and the colour is that of its mirror reflection in daylight. They and ε are means over polarisations. The film is free-standing and has that mean ε, and the sunlight is AM1.5G. The sphere is far smaller than the wavelength, and a value for a range is a mean over photon energy. The dip is the lowest clear local minimum from 390 to 750 nm, and its place is only rough.", "These are the figures of the magnetic order that is given, and can change much with that order. The plasma energy and colour can be far off if the moments are false.", "The lowest plasmon is taken as the first energy at which ε₁ rises through zero with an ε₂ under 2, or under 5 if that zero is sharp. The strongest peak of energy loss can lie far higher. Over 8 eV ε₁ often grazes zero, so the plasmon can be many eV wide, and another zero could have counted. Its energy hasn't been tested against measurement.", "The remaining notes are on the crystal's structure and ground state.", "r²SCAN puts the magnetic metals Cr, Fe and Co too low in energy beside many of their compounds, so one that has been made can seem unstable, most of all where that element is among its competing phases.", "r²SCAN can give a metal moments that are too large, or that the real one lacks, and can choose the wrong order."], "structure": {"cell": {"a": 4.82, "c": 7.868}, "sites": [["Mg", "4f", "1/3", "2/3", 0.0621], ["Co", "2a", 0, 0, 0], ["Co", "6h", 0.8305, 0.661, 0.25]], "relaxed_in": "r²SCAN", "starting_structure": "a calculated one from the Materials Project"}, "values": {"unscreened_plasma_energy_of_free_electrons_eV": 6.02, "polarisation_of_plasmon_and_onset": "none, as they are those of the mean ε", "lowest_plasmon_eV": 13.02, "interband_onset_eV": null, "reflectance_percent": {"450 nm": 64, "550 nm": 61, "633 nm": 63, "650 nm": 64}, "permittivity_at_633_nm": {"ε1": -8.7, "ε2": 16}, "dip_in_reflectance": {"wavelength_nm": 580, "reflectance_percent": 60}, "interband_ε2": {"0.5 eV": 113, "0.75 eV": 36, "1 eV": 26, "1.25 eV": 20, "1.5 eV": 18, "2 eV": 16, "3 eV": 8.7, "5 eV": 6.7}, "plasmonic_quality_−ε1/ε2_at_633_nm": 0.54, "colour_CIELAB": {"L*": 83, "a*": 0, "b*": -2, "C*": 2}, "sunlight_absorbed_by_an_opaque_piece_percent": 29, "daylight_through_a_10_nm_film_percent": 24, "width_of_hyperbolic_range_eV": 0.0, "absorption_of_a_small_sphere_in_water_um2_per_um3": {"400 to 700 nm": 18, "700 to 1350 nm": 4.4}, "mean_interband_ε2_from_800_to_2500_nm": 34}, "ground_state": {"method": "r²SCAN", "program": "dft", "energy_above_hull_meV_per_atom": 24, "magnetic_order": "ferromagnetic"}, "notes_on_the_results": {"notes": ["With the transitions between bands, the lowest plasmon lies at 13.02 eV, where the mean ε₁ rises through zero and ε₂, with the free electrons' part, is 1.3.", "Up to 8 eV, the mean ε₂ of the transitions between bands has a local peak of 8.2 at 5.2 eV. It is already over 1 at 0.3 eV, the lowest energy that is looked at, so no onset is given. A clear window, in which it stays under 1 just above the plasmon, is looked for only where the plasmon lies under 5 eV.", "At 633 nm, depending on the polarisation, it reflects 64% across c and 60% along c, a contrast of 4 points.", "Between 0.5 and 5 eV, a small sphere of it in water absorbs with its most prominent peak at 4.20 eV, where its cross-section for each volume is 79 μm² per μm³ and ε is −2.6 + 5.1i for the polarisation that absorbs most. The sphere's plasmon needs ε₁ near −3.5 and a small ε₂.", "From 4.67 eV to 5.19 eV, ε₁ is negative for one polarisation and positive for another. But to count as hyperbolic it has to be larger in size than ε₂ in both, and no such range is 0.05 eV wide. Within that stretch it comes nearest at 4.80 eV, where ε is −1.3 + 5.7i across c and 0.74 + 5.9i along c.", "The remaining notes are on the crystal's structure and ground state.", "Another structure of this formula, in space group P6_3/mmc too but with its atoms arranged differently, lies 5 meV per atom below the crystal."]}, "run_times": {"this_property": ["r²SCAN single point with independent-particle optics (12 atoms, 700 k-points, 90 empty bands, spin-polarised): 18 min on 16 vCPUs (AMD EPYC)."]}}